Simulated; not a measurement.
{"formula": "K2Ac2NpS6", "space_group": "C2/m", "property": "refractive index and optical absorption", "method": {"name": "r²SCAN+rVV10 by independent particles, moved to HSE06's gap, without excitons, local fields, phonons or spin–orbit coupling", "program": "dft", "known_error": "We have no test on magnets, and in our tests on 54 other crystals with direct gaps over 1.2 eV, it missed the refractive index measured below the gap by 3% on average."}, "notes": ["In a magnet one shift for all transitions is crude, and those within an ion's own shell, which colour many such crystals, are missing. With Np, spin–orbit coupling could lower the edge by anything from almost nothing to about 1.2 eV, and no value from this spectrum is corrected for that. If p, d or f levels of Np form a band edge, spin–orbit coupling mixes them, which can brighten a weak or forbidden transition, though not one that parity forbids, and can shrink the spread between polarisations. r²SCAN+rVV10 misplaces the f levels of Np, so the transitions from or to them are unreliable.", "Spin–orbit coupling, which is left out, splits a partly filled f shell, and may change the gap and this spectrum markedly.", "The onsets share the error of HSE06's gap. We have no test on such magnets, and in our tests on four magnetic dioxides of actinides HSE06 missed the measured gap by 0.3 eV on average.", "Coordinates of k are in the reciprocal axes of the conventional cell.", "The remaining notes are on the crystal's structure and ground state.", "A partly filled 5f shell has several states in r²SCAN, and a calculation can end in one that is up to 0.1 eV per atom above the lowest, with another gap and another ranking of the magnetic orders.", "The ground state's moments on neptunium are the spins alone, without the orbital moments that spin–orbit coupling brings. The real moments on neptunium, and their order, may be quite different, or they may vanish.", "r²SCAN puts the filled 5f levels of neptunium too high and the empty ones too low, so the real gap may be much wider than r²SCAN's.", "With spin–orbit coupling a gap in r²SCAN+rVV10 is usually too narrow, so it needn't be nearer the real one than the gap without.", "r²SCAN+rVV10 can choose the wrong magnetic order, or give one to a crystal that really has none."], "caution": "Some of these results are doubtful; see the notes after them.", "values": {"refractive_index_at_long_wavelengths": 2.05, "electronic_permittivity": 4.21, "refractive_index_at_589_nm": 2.13, "refractive_index_at_589_nm_by_polarisation": {"perpendicular to the ab plane": 2.01, "along a": 2.19, "along b": 2.19}, "birefringence_at_long_wavelengths": 0.147, "birefringence_at_589_nm": 0.176, "abbe_number": 17, "onset_of_direct_absorption_at_1_per_μm_eV": 2.9, "onset_above_band_gap_eV": 0.1, "onset_of_direct_absorption_at_10_per_μm_eV": 4.01, "direct_absorption_at_589_nm_per_μm": 0, "efficiency_of_an_ideal_solar_cell_0.5_μm_thick_by_direct_absorption_percent": 4.0}, "structure": {"cell": {"a": 7.508, "b": 12.766, "c": 7.692, "beta": 108.73}, "sites": [["K", "4g", 0, 0.1699, 0], ["Ac", "4h", 0, 0.3353, 0.5], ["Np", "2c", 0, 0, 0.5], ["S", "4i", 0.2318, 0, 0.2943], ["S", "8j", 0.221, 0.1564, 0.7049]], "relaxed_in": "r²SCAN+rVV10", "starting_structure": "a calculated one from the Alexandria database"}, "ground_state": {"method": "r²SCAN+rVV10", "program": "dft", "energy_above_hull_meV_per_atom": 85, "magnetic_order": "ferromagnetic", "kind_of_order_is_decided_in_this_method": false}, "notes_on_the_results": {"notes": ["Every transition is moved up by 1.35 eV, which makes the least direct gap 2.80 eV, as in HSE06. That is also its band gap.", "The transition across r²SCAN+rVV10's least direct gap, at the zone-boundary point k = (0, 1, 0.5), is forbidden or nearly so: its Kane energy 2|p|²/m is under 0.01 eV. The first transition at that point whose mean Kane energy is 1 eV or more lies 2.59 eV higher.", "Some polarisation reaches 1 per μm at 2.88 eV, but from 3.26 to 3.47 eV none does, and only at 3.60 eV do they all. The first polarisation lies along b and the last along a, 90° apart. In between, the strongest absorption falls back to 0.26 per μm, at 3.43 eV.", "Up to 10 eV, the mean ε₂, smoothed by 0.1 eV, has peaks of 4.5 at 5.9 eV, 5.7 at 7.8 eV and 5.8 at 8.6 eV.", "Sunlight (AM1.5G) offers 3.1 mA/cm² above the band gap of 2.80 eV, of which a film 500 nm thick on a mirror, with no reflection at its front, absorbs 1.8. With only the radiative loss of a perfect absorber with that gap, a film's efficiency would be 4.0%.", "A weaker band lies below the main absorption, and the onset at 1 per μm may be either's.", "The remaining notes are on the crystal's structure and ground state.", "The magnetic order is undecided, since the lowest states are too close to rank with confidence. The spins lie 7.4 Å or more apart and hardly couple, so they would be paramagnetic at all but the lowest temperatures.", "The gap depends on the order: in r²SCAN+rVV10 and on the same k-points, another state, with opposed spins and no net moment, has a gap that is 0.12 eV wider."]}, "run_times": {"this_property": ["HSE06 single point with band energies, 2 runs (11 atoms, 3×3×3 k-mesh, bands at 7 k-points, spin-polarised): 6.0 to 7.7 min each on 32 vCPUs (Intel Xeon).", "PBEsol+U single point, 3 runs (11 atoms, 8 k-points, spin-polarised): 20 s to 1.8 min each on 4 vCPUs (Intel Xeon), summing to 2.8 min.", "PBEsol+U search for the lowest filling of the orbitals (11 atoms, 8 k-points, spin-polarised, light settings): 58 s on 4 vCPUs (Intel Xeon).", "r²SCAN+rVV10 single point with independent-particle optics, 2 runs (11 atoms, 150 k-points, spin-polarised): 6.9 min (1 k-point for the optics, 55 empty bands) and 22 min (97 empty bands, k·p interpolation between the k-points) on 16 vCPUs (Intel Xeon).", "Together these used 15 vCPU-hours."]}}